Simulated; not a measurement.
{"formula": "LiGaSe2", "space_group": "Pna2_1", "property": "relaxed structure and ground state", "method": {"name": "r²SCAN+D4", "program": "dft", "in_general": "The crystal is relaxed with density functional theory in a plane-wave PAW code, using r²SCAN+D4, with spin. That is r²SCAN, a meta-GGA functional, with the D4 correction for dispersion forces. DFT starts from a learned potential's guess (PET-MAD or PET-OMat) where that lies near the starting structure, and from the starting structure too where the guess goes far. A few collinear magnetic orders are tried wherever a moment survives, and the relaxation keeps the starting symmetry unless such an order lowers it. All this is at 0 K, for perfectly ordered crystals, without zero-point energy, spin–orbit coupling or a Hubbard U. D4 adds an attraction between pairs of atoms, whose strength goes by their elements, their numbers of neighbours and their estimated charges, and a term for triples. For many elements the pairs' strength can change abruptly with the number of neighbours, which put steps of up to 40 meV per atom in the energies of their measured crystals as we scaled the cells. Such steps turned up with Be, Na, Mg, K, Ca, Cr, Mn, Fe, Co, Ni, Rb, Sr, Tc, Ru, Pd, In, Sn, Cs, Ba, Eu, Re, Os, Tl and Pb, though seldom with some of them. Smaller ones, of up to about 7 meV per atom, also turned up with some of the other elements, most often Mo and W."}, "values": {"volume_Å3_per_atom": 23.08, "density_g_per_cm3": 4.22, "formation_energy_eV_per_atom": -1.047, "band_gap_eV": 2.78, "least_direct_gap_eV": 2.78, "magnetic_order": "none"}, "structure": {"cell": {"a": 6.846, "b": 8.227, "c": 6.557}, "sites": [["Li", "4a", 0.0874, 0.1218, 0], ["Ga", "4a", 0.0736, 0.626, 0.003], ["Se", "4a", 0.067, 0.6193, 0.371], ["Se", "4a", 0.0926, 0.1337, 0.3858]], "relaxed_in": "r²SCAN+D4", "starting_structure": "a measured one from the Crystallography Open Database", "before_relaxation": {"space_group": "Pna2_1", "cell": {"a": 6.832, "b": 8.237, "c": 6.535}, "sites": [["Li", "4a", 0.09, 0.122, 0], ["Ga", "4a", 0.073, 0.6259, 0.0049], ["Se", "4a", 0.0661, 0.6186, 0.3727], ["Se", "4a", 0.0936, 0.1348, 0.3884]]}}, "measured": ["Measured at an unlisted temperature: a = 6.832 Å, b = 8.237 Å and c = 6.535 Å (Isaenko et al., Crystal Research and Technology 38, 379, 2003; COD 1531591). The relaxed volume is 0.4% larger. In the measured cell, the relaxed fractional coordinates put every atom within 0.03 Å of its measured place."], "notes_on_the_results": {"notes": ["Relaxed LiGaSe₂: space group Pna2_1, 16 atoms in the primitive cell, 23.08 Å³ per atom, 4.22 g/cm³", "Neighbours: Li has 4 Se at 2.51 to 2.55 Å [LiSe₄ tetrahedron, angles 107 to 113°]. Ga has 4 Se (1 at 2.40 and 3 at 2.41 Å) [GaSe₄ tetrahedron, angles 107 to 113°]. Se1 has 2 Ga at 2.40 and 2.41 Å and 2 Li at 2.51 and 2.52 Å. Se2 has 2 Ga at 2.41 Å and 2 Li at 2.53 and 2.55 Å. The shortest Li–Ga distance is 3.90 Å and Ga–Ga 3.98 Å.", "Formation energy: −1.047 eV per atom, from bcc Li (space group Im-3m), α-Ga (space group Cmce) and trigonal Se (space group P3_121).", "Magnetism: no moments survive from a start with parallel spins.", "Band gap (r²SCAN+D4): 2.78 eV, direct, at Γ."]}, "run_times": {"this_calculation": ["r²SCAN+D4 single point, 2 runs (16 atoms): 45 s (96 k-points) and 55 s (36 k-points, spin-polarised) on 4 vCPUs (AMD EPYC).", "r²SCAN+D4 relaxation (16 atoms, 36 k-points, 5 steps): 10 s on 16 vCPUs (AMD EPYC).", "r²SCAN+D4 single point with band energies (16 atoms, 36 k-points, bands at 66 k-points): 15 s on 16 vCPUs (AMD EPYC).", "r²SCAN+D4 single point with band energies (16 atoms, 36 k-points, bands at 4 k-points): 33 s on 4 vCPUs (AMD EPYC).", "Together these used 16 vCPU-minutes."]}}